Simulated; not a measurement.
{"formula": "NaTmS2", "space_group": "R-3m", "property": "refractive index and optical absorption", "method": {"name": "r²SCAN by independent particles, moved to HSE06's gap, without excitons, local fields, phonons or spin–orbit coupling", "program": "our DFT code"}, "notes": ["The 4f electrons of Tm are held in the core, so every transition from or to them is missing, and the real crystal can absorb light below these onsets.", "The onsets share the error of HSE06's gap. In our tests on six semiconductors with 4f electrons in the core, HSE06's gap was narrower than the measured one, mostly an edge of absorption, by 0.35 eV on average and by up to 0.6.", "Coordinates of k are in the reciprocal axes of the conventional cell.", "The remaining notes are on the crystal's structure and ground state.", "Tm is calculated as trivalent, with its 4f electrons held in the core, so their moment and levels are left out. Its PAW file is pslibrary's, regenerated with an added f projector that was set by agreement with VASP.", "The gap in r²SCAN is usually too narrow, but the 4f levels that are left out, above all Pr's and Tb's, can really lie inside a wide gap, and make the real one narrower still."], "caution": "The crystal's structure or ground state is in some doubt; see the notes after the results.", "structure": {"cell": {"a": 3.912, "c": 19.817}, "sites": [["Na", "3a", 0, 0, 0], ["Tm", "3b", 0, 0, 0.5], ["S", "6c", 0, 0, 0.2418]], "relaxed_in": "r²SCAN", "starting_structure": "a measured one from the Crystallography Open Database"}, "values": {"refractive_index_at_long_wavelengths": 2.19, "electronic_permittivity": 4.81, "refractive_index_at_589_nm": 2.29, "refractive_index_at_589_nm_by_polarisation": {"across c": 2.33, "along c": 2.2}, "birefringence_at_long_wavelengths": 0.107, "birefringence_at_589_nm": 0.131, "abbe_number": 17, "onset_of_direct_absorption_at_1_per_μm_eV": 4.27, "onset_above_band_gap_eV": 0.99, "onset_of_direct_absorption_at_10_per_μm_eV": 4.31, "direct_absorption_at_589_nm_per_μm": 0, "efficiency_of_an_ideal_solar_cell_0.5_μm_thick_by_direct_absorption_percent": 0.0}, "ground_state": {"method": "r²SCAN", "program": "our DFT code", "energy_above_hull_meV_per_atom": 0, "magnetic_order_without_4f_moments": "none"}, "notes_on_the_results": {"notes": ["Every transition is moved up by 0.62 eV, which makes the least direct gap 4.27 eV, as in HSE06. The band gap in HSE06 is 3.28 eV, and without phonons nothing is absorbed between the two.", "The transition across r²SCAN's least direct gap, at the zone-boundary point k = (0, 0.5, 1), is allowed: its Kane energy 2|p|²/m is 2.75 eV, as a mean over polarisations (4.1 across c and 0.00 along c). Another strong transition lies only 0.06 eV higher, and isn't counted.", "The polarisations' onsets lie close together: their spread, from where one reaches 1 per μm to where all do, is 0.01 eV.", "Up to 11 eV, the mean ε₂, smoothed, has peaks of 9.0 at 4.8 eV, 9.7 at 7.6 eV and 7.9 at 8.3 eV.", "The remaining notes are on the crystal's structure and ground state.", "Learned potentials relaxed some other structures of this formula and put them higher, and DFT didn't calculate them, so one may still be lower."], "on_the_method": {"known_error": "We have no test with 4f electrons held in the core, and in our tests on 54 other crystals with direct gaps over 1.2 eV, it missed the refractive index measured below the gap by 3% on average."}}, "run_times": {"this_property": ["Our DFT code, HSE06 single point with band energies (4 atoms, 108 k-points, bands at 3 k-points): 13 s on 16 vCPUs (AMD EPYC).", "Our DFT code, r²SCAN single point with independent-particle optics, 2 runs (4 atoms, 196 k-points): 3 s (1 k-point for the optics, 15 empty bands) and 22 s (23 empty bands) on 4 vCPUs (AMD EPYC).", "Together these used 5.1 vCPU-minutes."]}}